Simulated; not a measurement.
{"formula": "Cu2(CH4N2S)(CN)2", "space_group": "P2_1", "property": "lattice thermal conductivity", "of": {"temperature_K": 600}, "method": {"name": "the phonons' Boltzmann equation with three-phonon, four-phonon and isotope scattering, and wave-like tunnelling between branches, on forces from r²SCAN", "program": "The DFT code, phono3py 4.13 and FourPhonon 1.3, with our own scripts for the force constants", "known_error": "In our tests near 300 K, some in PBEsol, crystals that were too anharmonic for this method or had imaginary modes came out at 0.3 to 4 times the measured value."}, "notes": ["An element's sites are numbered in the order in which the structure lists them.", "Wavevectors q are in the reciprocal axes of the conventional cell.", "The remaining notes are on the crystal's structure and ground state.", "r²SCAN puts Cu's and Ag's filled d levels too high, so such a compound's gap is typically 0.6 to 1.1 eV too narrow, and can close."], "caution": "Some of these results are doubtful; see the notes after them.", "values": {"conductivity_W_per_m_K": null}, "structure": {"cell": {"a": 3.67, "b": 12.98, "c": 7.132, "beta": 94.8}, "sites": [["Cu", "2a", 0.2018, 0, 0.1515], ["Cu", "2a", 0.0092, 0.8322, 0.5558], ["C", "2a", -0.0733, 0.6985, 0.6398], ["C", "2a", 0.1103, 0.9679, 0.9], ["C", "2a", 0.5338, 0.2594, 0.7984], ["N", "2a", -0.1293, 0.6188, 0.708], ["N", "2a", 0.0442, 0.9357, 0.7479], ["N", "2a", 0.4013, 0.2685, 0.9642], ["N", "2a", 0.3768, 0.668, 0.2648], ["H", "2a", 0.346, 0.3388, 0.0149], ["H", "2a", 0.2813, 0.6624, 0.3933], ["H", "2a", 0.3703, 0.2073, 0.0495], ["H", "2a", 0.4255, 0.6021, 0.1952], ["S", "2a", 0.5765, 0.3687, 0.6582]], "relaxed_in": "r²SCAN", "starting_structure": "a measured one from the Crystallography Open Database"}, "ground_state": {"method": "r²SCAN", "program": "dft", "energy_above_hull_meV_per_atom": 170, "magnetic_order": "none"}, "notes_on_the_results": {"notes": ["The conductivity isn't settled, since the calculation gives its phonons a mean width of 71.4% of their frequencies, counting none as over 100%, which is too wide for the method, whose limit is 8%. That width may be the method's error, since the crystal has stiff bonds, with phonons up to 3611 cm⁻¹, and where such bonds swing, as in a molecular ion, this method can overstate four-phonon scattering. Without four-phonon scattering, whose calculated rates are unsure once they are so high, the mean width would be 7.9%. The fitted force constants give no imaginary phonon.", "The solution itself came to 2.24 W/(m K), as a mean over directions. That and the figures below may be far off, and count as no values. In our tests, crystals that were too anharmonic mostly came out at 0.4 to 0.9 times their measured conductivities, but CuI at 4 times. The force constants were fitted to the forces in 142 randomly displaced supercells, with Born charges found by perturbation theory with r²SCAN.", "By direction, the solution came to 0.63 W/(m K) along a, 3.21 along b and 3.02 along c, and its principal values are 0.33, 3.18 and 3.21. The lowest lies 14° from the normal to b and c.", "The heat capacity is 2.55 MJ/(m³ K). In displacements as large as classical thermal motion's, the cubic forces are 25% of the harmonic ones. The strongest bonds set that figure, which says little of a loosely held atom. Over all the modes, most of which carry little heat, the phonons' widths are on average 71.4% of their frequencies, and would be 7.9% without four-phonon scattering. Four-phonon collisions make 66% of the scattering of those that carry the heat.", "Half of the heat is carried by phonons below 26 cm⁻¹, and nine tenths below 166, in a spectrum that reaches 3611 and whose widest gap runs from 2145 to 3467. Half is carried by free paths of over 1.0 nm, in modes that hold 0.37% of the heat capacity. Half is carried by phonons that are faster than 1.7 km/s, and half by those that live longer than 0.58 ps. These medians follow whichever modes still carry the heat, so more scattering can raise them. Those figures are of the mean over directions. In the worst one, half of the heat is carried by modes that hold 0.14% of the heat capacity, and the carriers' velocities have a median component that way of 1.2 km/s, and their lifetimes a median of 0.68 ps. In the best, those are 0.33%, 1.1 km/s and 0.42 ps.", "By frequency, in steps of 25 cm⁻¹ from zero, the shares of the heat are 46, 25, 10, 3, 2, 2, 3, 3 and 2%, with 4% above 225. By branch, counted from the lowest at each wavevector, the first 6 carry 36, 20, 11, 3, 3 and 2%, and the other 78 together 26%.", "These are the 8 modes with the largest shares of the heat on this mesh of 231 wavevectors, each with its number of equivalent wavevectors, its frequency, speed and lifetime, and their joint share: branch 1 at q = (1/11, 0, 0), ×2, 13 cm⁻¹, 1.7 km/s, 4.9 ps, 6.6%; branch 1 at q = (1/11, 0, −1/7), ×2, 19 cm⁻¹, 1.9 km/s, 4.0 ps, 5.5%; branch 2 at q = (1/11, 0, 0), ×2, 15 cm⁻¹, 1.7 km/s, 3.9 ps, 5.3%; branch 3 at q = (0, 1/3, 0), ×2, 22 cm⁻¹, 2.3 km/s, 1.8 ps, 4.9%; branch 1 at q = (1/11, 0, 1/7), ×2, 18 cm⁻¹, 1.7 km/s, 4.1 ps, 3.9%; branch 3 at q = (1/11, 0, 0), ×2, 24 cm⁻¹, 2.5 km/s, 1.1 ps, 3.2%; branch 2 at q = (0, 0, 1/7), ×2, 17 cm⁻¹, 2.4 km/s, 1.4 ps, 2.8%; branch 1 at q = (0, 1/3, 0), ×2, 12 cm⁻¹, 1.4 km/s, 2.6 ps, 2.5%. The modes nearest Γ also stand for the longer waves that the mesh misses, so their shares, and those of the lowest frequencies, depend on the mesh. The four-phonon rates are sampled at random, so the lifetime and share of a mode that is scattered mostly that way can be far off.", "It would be 9% higher without four-phonon scattering, the same with one isotope of each element, and the same by relaxation times, which treat every collision as resisting the flow. Tunnelling between modes gives 98% of it, or 2.2 W/(m K), which is left out of the shares of the heat above. In grains of 100 nm, whose walls scatter every phonon, it is 2.24 W/(m K), or 100% as much. That includes 2.2 W/(m K) of tunnelling, which was calculated again with the walls' scattering added to the modes' widths. Of the heat in those grains, tunnelling aside, half is carried below 27 cm⁻¹ and nine tenths below 167, and the lowest three branches carry 66%. With tunnelling, the conductivity within such a grain is 0.62 W/(m K) along a, 3.21 along b and 3.02 along c. Tunnelling isn't calculated again for the mean values without four-phonon scattering and with one isotope of each element, but is held at 2.2 W/(m K).", "By the fitted force constants, the lowest optical mode at Γ is 28 cm⁻¹, moving the atoms mostly along a, with 59% of its kinetic energy on Cu (51% on Cu2), 17% on N, 11% on S and 11% on C; and the lowest mode of the waves that double the cell, at q = (0, 1/2, 0), is 18 cm⁻¹, moving the atoms mostly along a, with 52% of its kinetic energy on Cu (32% on Cu2 and 19% on Cu1), 21% on N, 13% on C and 13% on S. Under 40 cm⁻¹ the fit can be off by tens of cm⁻¹, and can hide a weak instability. A mode can be low because its atoms are heavy, so these shares needn't show which atom is held most loosely.", "At 600 K its phonons are strongly damped. Heat then also shifts their frequencies, which is left out, and can change the value by a third or more. The widths and the four-phonon share may be too high, and the conductivity too low, since the crystal has stiff bonds, with phonons up to 3611 cm⁻¹, and where such bonds swing, as in a molecular ion, this method can overstate four-phonon scattering. Hydrogen's zero-point motion is large, and its effect on the force constants is left out. In our test, r²SCAN gave LiH 1.5 times its measured conductivity, and NaH 3 times a pressed pellet's.", "In its harmonic spectrum, by frozen waves, a mode at Γ or on the zone's boundary is too soft, beside the calculation's noise, to be sure of its frequency or that it's real.", "The remaining notes are on the crystal's structure and ground state.", "The crystal's relaxation moved far from the starting structure."]}, "run_times": {"this_property": ["Drawing of randomly displaced supercells: 4 s on 4 vCPUs (AMD EPYC).", "r²SCAN single point, 146 runs: from 5 s (84 atoms, 4 k-points) to 25 s (140 atoms, 2 k-points) on 16 vCPUs, summing to 29 min.", "r²SCAN DFPT permittivity and Born charges with their ground state (28 atoms, 56 k-points, further k-points of its own for the field's response): 30 s on 16 vCPUs (AMD EPYC).", "phono3py and FourPhonon, phonon Boltzmann transport with three-phonon scattering and randomly sampled four-phonon processes, after a fit of force constants to given forces (28 atoms, 231 three-phonon q-points): 19 min on 32 vCPUs (Intel Xeon).", "Together these used 18 vCPU-hours."]}}